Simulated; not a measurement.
{"formula": "Ba2ScNpSe6", "space_group": "P2_1/c", "property": "Bader charges", "method": {"name": "r²SCAN+rVV10, with Bader's analysis of the density", "program": "our DFT code", "known_error": "In our tests on over 100 crystals, our DFT code's and VASP's mean charges of an element differed by 0.01 e in the median, and by about 0.3 e at most, in perchlorates, where our DFT code's match a calculation with all the electrons."}, "notes": ["A Bader charge is not an oxidation state: in a salt it's usually smaller, and in an alloy it also counts how the atoms share the space.", "Our own script averages the atoms' charges, and gives any maximum of the density on a bond between two like atoms of a non-metal or metalloid to those atoms.", "The values leave out spin–orbit coupling.", "The remaining notes are on the crystal's structure and ground state.", "A partly filled 5f shell has several states in r²SCAN, and a calculation can end in one that is up to 0.1 eV per atom above the lowest, with another gap and another ranking of the magnetic orders.", "The ground state's moments on neptunium are the spins alone, without the orbital moments that spin–orbit coupling brings. The real moments on neptunium, and their order, may be quite different, or they may vanish.", "r²SCAN puts the filled 5f levels of neptunium too high and the empty ones too low, so the real gap may be much wider than r²SCAN's.", "r²SCAN+rVV10 can choose the wrong magnetic order, or give one to a crystal that really has none."], "caution": "The crystal's structure or ground state is in some doubt; see the notes after the results.", "values": {"mean_charges_e": {"Ba": 1.49, "Sc": 1.8, "Np": 1.87, "Se": -1.11}, "mean_basin_volumes_Å3": {"Ba": 27.7, "Sc": 10.7, "Np": 19.1, "Se": 34.3}}, "structure": {"cell": {"a": 7.322, "b": 7.556, "c": 12.843, "beta": 125.01}, "sites": [["Ba", "4e", 0.2326, 0.0654, 0.7498], ["Sc", "2a", 0, 0, 0], ["Np", "2d", 0.5, 0, 0.5], ["Se", "4e", 0.1582, 0.2043, 0.4594], ["Se", "4e", 0.2579, 0.7002, 0.4615], ["Se", "4e", 0.3249, 0.0067, 0.2477]], "relaxed_in": "r²SCAN+rVV10", "starting_structure": "a calculated one from the Alexandria database"}, "ground_state": {"method": "r²SCAN+rVV10", "program": "our DFT code", "energy_above_hull_meV_per_atom": 55, "magnetic_order": "antiferromagnetic"}, "notes_on_the_results": {"notes": ["The remaining notes are on the crystal's structure and ground state.", "The ground state's band edges weren't searched for again with spin–orbit coupling, so its gap with that may be too wide."]}, "run_times": {"this_property": ["Our DFT code, r²SCAN+rVV10 single point with Bader charges (40 atoms, 36 k-points, spin-polarised): 5.8 min on 16 vCPUs (Intel Xeon)."]}}